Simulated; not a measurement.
{"formula": "InCrCl6", "space_group": "C2", "property": "relaxed structure and formation energy", "method": {"name": "r²SCAN+U+rVV10 (U = 1 eV on Cr)", "program": "dft", "known_error": "On oxides and halides with a U in our tests, it missed measured formation enthalpies by 0.03 eV per atom and volumes by 2% on average. Its competing phases and elements may have used any of our builds. Put on one zero, their energies agreed within 0.13 meV per atom in nine of ten, but about one magnetic run in fifty ended in another state."}, "notes": ["A learned potential took the relaxation's first steps, and DFT finished it. No distortion of lower symmetry was looked for, except any that an order of spins or orbitals brings, so the crystal may be unstable against one.", "The hull is built from a list of measured and predicted phases of these elements, in the same method. Most of those were relaxed by a learned potential and then loosely by DFT, which in a few left the potential's cell as it was.", "The energies of the metals with a U, and of O₂, F₂ and Cl₂, each have a shift that is fitted to measured formation enthalpies.", "A label such as Cl1 counts that element's sites, in the structure's order.", "Through its 6 Cl, In shares edges with 3 Cr. Through its 6 Cl, Cr shares edges with 3 In.", "The formation energy is relative to fcc In, Cr's fitted energy and Cl₂'s fitted energy.", "Our list of phases has no other structure of this formula, so none was compared.", "Its gap is called direct or indirect in the zone of the magnetic cell, which is twice as large as the crystal's primitive cell and folds its bands.", "In our tests on five chlorides and bromides, the gap in r²SCAN with a U was up to 1.5 eV too narrow.", "r²SCAN+U+rVV10 can choose the wrong magnetic order, or give one to a crystal that really has none."], "values": {"formation_energy_eV_per_atom": -1.395, "energy_above_hull_meV_per_atom": 7, "band_gap_eV": 3.01, "gap_is_direct": false, "least_direct_gap_eV": 3.04, "density_g_per_cm3": 3.24, "volume_Å3_per_atom": 24.34, "magnetic_order": "antiferromagnetic", "kind_of_order_is_decided_in_this_method": true, "net_moment_μB_per_formula_unit": 0.0, "dimensions_of_bonding": 2, "is_polar": true, "nearest_neighbours_Å": {"Cr–Cl": 2.36, "In–Cl": 2.52}, "neighbours": {"In": "6 Cl (4 at 2.52 and 2 at 2.53 Å) [InCl₆ octahedron, angles 82 to 93°]", "Cr": "6 Cl at 2.36 Å [CrCl₆ octahedron]", "Cl1": "1 Cr at 2.36 Å and 1 In at 2.52 Å (Cr–Cl–In 94°)", "Cl2": "1 Cr at 2.36 Å and 1 In at 2.52 Å (Cr–Cl–In 95°)", "Cl3": "1 Cr at 2.36 Å and 1 In at 2.53 Å (Cr–Cl–In 94°)"}, "shortest_distances_of_other_pairs_Å": {"In–Cr": 3.58}, "lowest_mixture_of_other_formulas": [{"formula": "CrCl3", "space_group": "R-3", "share_of_atoms": 0.5, "formation_energy_eV_per_atom": -1.428, "structure_is_from": "the Materials Project"}, {"formula": "InCl3", "space_group": "C2/m", "share_of_atoms": 0.5, "formation_energy_eV_per_atom": -1.377, "structure_is_by_analogy": true}], "energy_above_that_mixture_meV_per_atom": 7}, "structure": {"cell": {"a": 6.217, "b": 10.75, "c": 6.172, "beta": 109.23}, "sites": [["In", "2a", 0, 0, 0], ["Cr", "2a", 0, 0.6671, 0], ["Cl", "4c", 0.2234, 0.8236, 0.2393], ["Cl", "4c", 0.2325, 0.663, 0.7657], ["Cl", "4c", 0.2379, 0.5148, 0.2372]], "relaxed_in": "r²SCAN+U+rVV10 (U = 1 eV on Cr)", "before_relaxation": {"source": "a calculated one from the Open Quantum Materials Database", "space_group": "C2", "cell": {"a": 6.3, "b": 10.898, "c": 6.418, "beta": 109.1}, "sites": [["In", "2a", 0, 0, 0], ["Cr", "2a", 0, 0.6669, 0], ["Cl", "4c", 0.2168, 0.822, 0.2299], ["Cl", "4c", 0.2275, 0.6608, 0.7733], ["Cl", "4c", 0.2374, 0.519, 0.2289]]}}, "notes_on_the_results": {"notes": ["The strongest bonds, judged by their lengths, form layers, and the shortest contact between those is Cl–Cl at 3.59 Å.", "The relaxed crystal is itself among the listed phases, one from OQMD.", "Occupations of the d shells' natural orbitals, out of 1 for each spin, with U = 1 eV on Cr: Cr, majority 0.99 × 2, 0.98, 0.38, 0.37 and minority 0.26 × 2, 0.08 × 2, 0.07."]}, "run_times": {"relaxation_and_ground_state": ["The learned potential PET-OMat, first guess at the structure, which DFT may not use (8 atoms): 11 s on 4 vCPUs (AMD EPYC).", "r²SCAN+U+rVV10 single point, 8 runs: from 7 s (8 atoms, 40 k-points, spin-polarised, light settings) to 17 s (8 atoms, 45 k-points, spin-polarised) on 4 vCPUs, summing to 97 s.", "r²SCAN+U+rVV10 single point, 2 runs (16 atoms, spin-polarised, light settings): 6 s (18 k-points) and 10 s (24 k-points) on 16 vCPUs (AMD EPYC).", "r²SCAN+U+rVV10 relaxation, 4 runs (spin-polarised): from 9 s (8 atoms, 60 k-points, 2 steps) to 27 s (16 atoms, 108 k-points, 2 steps) on 16 vCPUs (AMD EPYC), summing to 67 s.", "r²SCAN+U+rVV10 single point with band energies, 2 runs (16 atoms, 108 k-points, spin-polarised): 50 s (bands at 107 k-points) and 63 s (bands at 75 k-points) on 16 vCPUs (AMD EPYC).", "Together these used 59 vCPU-minutes."]}}